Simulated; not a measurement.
{"formula": "LiAcZr2N4", "space_group": "Cmcm", "property": "orbital make-up of the electronic states", "method": {"name": "r²SCAN, with Löwdin's projections of the states", "program": "our DFT code", "known_error": "In our tests on 61 crystals, our DFT code and VASP agreed within 0.05 eV on a centre and 1 point on a share nine times in ten, but another choice of orbitals often changes a share by 10 to 60% of itself, and typically moves a centre by 0.1 eV, or by 0.3 for an early metal's d and 0.7 for a metal's p."}, "notes": ["Our DFT code projects the states on free atoms' orbitals, made orthogonal by Löwdin's method, and our own script averages over energy, so counts and shares are approximate.", "A shell's centre is the mean energy of the middle 80% of its filled states, over all its element's atoms, and its marks are the means around their 10% and 90% points. Its count includes its share of the bonds, so a formally empty shell has one too.", "What a shell has below the lowest energy that is counted, as in the 2s bands of N, O and F, is left out, so its count can be short.", "Energies are from the valence-band top, and states are counted down to −12 eV. A shell may have gaps between its marks, so its centre is a mean and needn't be a level. Weight in a distant band can pull a mark far out, and the centre too.", "The shares of the highest filled and the lowest empty state are means over any states that are degenerate with them. Those within 0.3 eV can differ, since a flatter band nearby can outweigh that state.", "The rest of the states lies in shells that aren't named, such as most elements' outer s, or in no orbital, as between the atoms. Most metals' empty p shells aren't projected on, so their neighbours' counts and shares take in part of that weight.", "The d shell of Ac is wide enough to take in part of the neighbours' states, so its weight in the filled states can be too high.", "The f shell of Ac is empty in the free atom, so its count is mixed in from other states, and its weight in the filled states depends much on the projection.", "The values leave out spin–orbit coupling."], "caution": "The crystal's structure or ground state is in some doubt; see the notes after the results.", "structure": {"cell": {"a": 3.365, "b": 11.041, "c": 11.225}, "sites": [["Li", "4c", 0, 0.1649, 0.25], ["Ac", "4c", 0, 0.8969, 0.25], ["Zr", "8f", 0, 0.3643, 0.557], ["N", "4a", 0, 0, 0], ["N", "4c", 0, 0.5725, 0.25], ["N", "8f", 0, 0.2599, 0.1063]], "relaxed_in": "r²SCAN", "starting_structure": "a calculated one from the Alexandria database"}, "values": {"filled_shells": {"Ac 6d": {"electrons_per_atom": 1.4, "centre_eV": -2.49, "lower_mark_eV": -4.6, "upper_mark_eV": -1.1}, "Ac 5f": {"electrons_per_atom": 0.5, "centre_eV": -1.93, "lower_mark_eV": -5.3, "upper_mark_eV": -0.6}, "Zr 4d": {"electrons_per_atom": 2.1, "centre_eV": -2.78, "lower_mark_eV": -3.9, "upper_mark_eV": -1.4}, "N 2p": {"electrons_per_atom": 4.1, "centre_eV": -2.16, "lower_mark_eV": -3.7, "upper_mark_eV": -0.7}}, "shares_within_0.3_eV_of_the_valence_band_top_percent": {"N 2p": 89, "Ac 5f": 3, "Zr 4d": 3, "Ac 6d": 2, "the rest": 4}, "shares_within_0.3_eV_of_the_conduction_band_bottom_percent": {"Zr 4d": 52, "Ac 6d": 30, "N 2p": 12, "Ac 5f": 2, "the rest": 3}, "shares_of_the_highest_filled_state_percent": {"N 2p": 94, "Ac 6d": 2, "Ac 5f": 1, "Zr 4d": 1, "the rest": 3}, "shares_of_the_lowest_empty_state_percent": {"Zr 4d": 54, "Ac 6d": 32, "N 2p": 9, "Ac 5f": 2, "the rest": 3}}, "ground_state": {"method": "r²SCAN", "program": "our DFT code", "energy_above_hull_meV_per_atom": 0, "magnetic_order": "none"}, "notes_on_the_results": {"notes": ["The remaining notes are on the crystal's structure and ground state.", "In r²SCAN, a gap as narrow as this crystal's is often half the real one, or less."]}, "run_times": {"this_property": ["Our DFT code, r²SCAN single point with density of states (16 atoms, 243 k-points, 1,445-point k-mesh for the density of states): 19 s on 16 vCPUs (AMD EPYC)."]}}